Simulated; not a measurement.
{"formula": "Hf2NbCo2", "space_group": "Immm", "property": "plasma frequency and Fermi velocity", "method": {"name": "r²SCAN", "program": "The DFT code and BoltzTraP2 26.3.1", "known_error": "In our tests on 28 metals, its plasma frequencies missed the measured ones by 13% in the median and were mostly too high, most of all in the magnets Fe and FeSn, at 1.7 and 2.6 times the measured."}, "notes": ["BoltzTraP2 interpolated the bands from 1024 irreducible k-points. The sums over the Fermi surface are at 300 K, without spin–orbit coupling. The plasma frequency is Drude's, unscreened. All electrons are taken to have one mean free path λ, which isn't calculated. Correlations that make electrons heavier are left out.", "The remaining notes are on the crystal's structure and ground state.", "r²SCAN puts the magnetic metals Cr, Fe and Co too low in energy beside many of their compounds, so one that has been made can seem unstable, most of all where that element is among its competing phases."], "structure": {"cell": {"a": 3.813, "b": 5.295, "c": 8.139}, "sites": [["Hf", "4i", 0, 0, 0.2991], ["Nb", "2b", 0, 0.5, 0.5], ["Co", "4g", 0, 0.2709, 0]], "relaxed_in": "r²SCAN", "starting_structure": "a calculated one from the Alexandria database"}, "values": {"plasma_frequency_eV": 3.84, "rms_fermi_velocity_1e5_m_per_s": 3.35, "resistivity_times_mean_free_path_1e-16_ohm_m2": 12.0, "lowest_plasma_frequency_eV": 3.4, "highest_plasma_frequency_eV": 4.37, "resistivity_times_mean_free_path_along_best_axis_1e-16_ohm_m2": 9.23, "resistivity_times_mean_free_path_along_worst_axis_1e-16_ohm_m2": 14.5}, "ground_state": {"method": "r²SCAN", "program": "dft", "energy_above_hull_meV_per_atom": 165, "magnetic_order": "none"}, "notes_on_the_results": {"notes": ["The plasma frequency is 4.37 eV along a, 3.68 along b and 3.40 along c, with a root mean square of 3.84. On their own k-mesh, these sums have 0.82 states per eV and atom at the Fermi level.", "The resistivity times λ is 9.23 × 10⁻¹⁶ Ω m² along a, 13.7 along b and 14.5 along c, with a harmonic mean of 12.0."]}, "run_times": {"this_property": ["r²SCAN single point with band energies, 4 runs (5 atoms, 576 k-points): from 20 s (bands at 152 k-points) to 29 s (bands at 320 k-points) on 4 vCPUs (Intel Xeon), summing to 94 s.", "r²SCAN single point with band energies (5 atoms, 576 k-points, bands at 1,024 k-points): 22 s on 16 vCPUs (Intel Xeon).", "BoltzTraP2, band interpolation and Boltzmann transport, 3 runs (5 atoms, 6 bands): from 4 s (152 irreducible k-points) to 8 s (1,024 irreducible k-points) on 4 vCPUs (Intel Xeon), summing to 16 s.", "Together these used 13 vCPU-minutes."]}}